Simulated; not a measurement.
{"formula": "Ti6Si2B", "space_group": "P-62m", "property": "dilute substitutional solute", "of": {"solute": "Rh"}, "method": {"name": "r²SCAN supercell, relaxed in a fixed cell and corrected for its strain", "program": "dft", "known_error": "In pure non-magnetic metals, plain r²SCAN missed 22 measured heats of solution by 0.13 eV on average and up to 0.5, 32 changes of volume by 0.6 Å³ and up to 3.8, with transition metals' the worst, and 18 bindings with a vacancy by 0.07 eV and up to 0.2, and all three heats at saturation were 0.3 to 0.7 eV too high; no compound was checked."}, "notes": ["One atom of Rh took the place of one of Si or Ti or B in a supercell of 54 atoms that repeats every 9.5 Å, and the atoms were relaxed in the fixed cell. Each of four unlike sites was calculated.", "An element's sites are numbered in the order in which the structure lists them."], "structure": {"cell": {"a": 6.771, "c": 3.305}, "sites": [["Ti", "3f", 0.2386, 0, 0], ["Ti", "3g", 0.5998, 0, 0.5], ["Si", "2c", "1/3", "2/3", 0], ["B", "1b", 0, 0, 0.5]], "relaxed_in": "r²SCAN", "starting_structure": "a measured one from the Crystallography Open Database"}, "values": {"replaces": "Si", "heat_of_solution_from_its_element_eV": -0.75, "chemical_potential_of_the_replaced_atom_for_that_heat_from_its_element_eV": -2.23, "replaces_at_saturation": "Ti", "site_at_saturation": ["Ti", "3f", 0.2386, 0, 0], "heat_of_solution_at_saturation_eV": 1.05, "change_of_volume_Å3_per_solute_atom": 1.8}, "ground_state": {"method": "r²SCAN", "program": "dft", "energy_above_hull_meV_per_atom": 0, "magnetic_order": "none"}, "notes_on_the_results": {"notes": ["Its heat of solution on Si is −0.75 eV, counted from fcc Rh (space group Fm-3m), so dissolving it gives off heat. That is for the growth of the host that favours the solute most, with a chemical potential, counted from the element at 0 K, of −2.23 eV for Si, in equilibrium with elemental Ti and solid TiB from the Materials Project. The heat would be −0.73 eV on Ti1, −0.20 eV on B and 0.01 eV on Ti2, in the growth that favours each. So those differences needn't be site preferences. The Rh prefers the site of Si to that of Ti1 by 0.14 eV where the host is grown poorest in Si, the site of Ti1 to that of Si by 0.25 eV where it is poorest in Ti, and the site of Si to that of Ti1 by 0.05 eV where it is poorest in B. At saturation the heat on Ti1 is 1.05 eV, with chemical potentials, counted from the elements at 0 K, of −1.78 eV for Rh and −0.11 eV for Ti, in equilibrium with solid TiB from the Materials Project, solid Ti₂Rh from the Materials Project and solid Ti₅Si₃ from the Materials Project. The higher the heat at saturation, the less dissolves.", "With the Rh on Si, relaxing moves the nearest atoms: 9 Ti by between 0.06 Å inwards and 0.18 Å outwards. The Rh ends 0.61 Å off the site, and as nearest neighbours has 9 Ti at 2.51 to 3.01 Å and 1 Si at 2.58 Å. By the cell's stress and the host's bulk modulus, each atom of Rh would swell the crystal by 1.8 Å³, or 12% of a mean atom's volume. The Rh has next to no moment.", "On Ti1 the Rh would change the volume by −6.0 Å³, and has 2 B at 2.28 Å and 2 Si at 2.61 Å. On B it would change the volume by +12.2 Å³, and has 9 Ti at 2.44 to 2.79 Å. On Ti2 it would change the volume by −5.0 Å³, and has 1 B at 2.61 Å, 4 Si at 2.68 Å and 6 Ti at 2.80 to 3.06 Å.", "No site between the atoms was calculated. Each cell was relaxed again after the Rh had been pushed 0.3 Å off its place, so that no symmetry could hold it. That gained no more than 0.02 eV. A lower form may still have been missed. Zero-point motion and the entropy of vibrations are left out."]}, "run_times": {"this_property": ["Choice of a supercell: 3 s on 16 vCPUs (AMD EPYC).", "r²SCAN single point, 11 runs: from 26 s (9 atoms, 1,050 k-points) to 2.5 min (54 atoms, 175 k-points, spin-polarised) on 16 vCPUs (AMD EPYC), summing to 13 min.", "r²SCAN relaxation in a fixed cell, 13 runs (54 atoms, 3×3×3 k-mesh): from 23 s (4 steps) to 6.2 min (spin-polarised, 7 steps) on 16 vCPUs (AMD EPYC), summing to 15 min.", "Together these used 7.5 vCPU-hours.", "Its runs, timed or not, include those on the perfect crystal, but not any shared ones behind its elements' energies and its competing phases."]}}